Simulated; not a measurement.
{"formula": "AuGa2Se4", "space_group": "P-42m", "property": "electric field gradients and quadrupole couplings", "method": {"name": "r²SCAN+rVV10", "program": "dft", "known_error": "These runs use's own PAW data, which differ from the ground state's."}, "notes": ["The gradients are for atoms at rest. Vzz is the tensor's principal value of largest size. A coupling is the size of eQVzz/h, for the isotope's tabulated quadrupole moment Q (Stone, IAEA, INDC(NDS)-0833, 2021).", "Spin–orbit coupling is left out, which can move the gradients at and beside Au. In our tests it moved some heavy elements' by next to nothing, and Bi's in Bi₂Se₃ by over half."], "caution": "Some of these results are doubtful; see the notes after them.", "structure": {"cell": {"a": 5.304, "c": 6.096}, "sites": [["Au", "1a", 0, 0, 0], ["Ga", "2f", 0.5, 0, 0.5], ["Se", "4n", 0.2735, 0.2735, 0.252]], "relaxed_in": "r²SCAN+rVV10", "starting_structure": "a calculated one from the Alexandria database"}, "values": {"sites": {"Au": {"Vzz_1e21_V_per_m2": -7.96, "asymmetry": 0.0, "Vzz_axis": "along c", "isotope": "197Au", "quadrupole_coupling_size_MHz": 105, "highest_NQR_line_MHz": 52.6}, "Ga": {"Vzz_1e21_V_per_m2": 1.84, "asymmetry": 0.23, "isotope": "69Ga", "quadrupole_coupling_size_MHz": 7.62, "highest_NQR_line_MHz": 3.84}, "Se": {"Vzz_1e21_V_per_m2": -11.4, "asymmetry": 0.3}}}, "ground_state": {"method": "r²SCAN+rVV10", "program": "dft", "energy_above_hull_meV_per_atom": 96, "magnetic_order": "none"}, "notes_on_the_results": {"notes": ["By Löwdin's projections in the DFT code, Au's d orbitals hold 9.68 electrons, and dxy + dx²−y² − (dxz + dyz)/2 − dz² is +0.07, with z along the axis of Vzz. These counts move charge from anions to cations, so they compare only between sites with like neighbours, and to about 0.03 electron. A positive imbalance makes Vzz more positive, but uneven p orbitals, which aren't counted, often outweigh it.", "The gradient at Au is less sure than the known error says. Those of linear gold(I) were 11 to 38% too small, and those of square-planar gold(III) up to 1.9 mm/s off, most of all where the measured one is near zero.", "At Ga and Se, a coarser mesh of k-points may change the gradient by up to a quarter, or by 0.04 × 10²¹ V/m² where it is small."]}, "run_times": {"this_property": ["r²SCAN+rVV10 single point with electric field gradients (7 atoms, 2,178 k-points): 1.9 min on 4 vCPUs (Intel Xeon).", "r²SCAN+rVV10 single point with electric field gradients on a coarser k-mesh as a check (7 atoms, 1,008 k-points): 24 s on 4 vCPUs (Intel Xeon).", "r²SCAN+rVV10 single point (7 atoms, 490 k-points): 24 s on 4 vCPUs (AMD EPYC).", "Together these used 11 vCPU-minutes."]}}